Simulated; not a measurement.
{"material": "amorphous SiO₂/largely crystalline HfO₂ with an oxide layer of 75% Po and 25% Ra", "family": "dipole layers between amorphous silica and largely crystalline hafnia", "design": {"dopant": "Ra", "codopant": "Po", "share": 75}, "added_cations_1e14_per_cm2": {"Po": 5.44, "Ra": 1.81}, "method": "Learned potentials made this structure. NEP89 quenched the two films, and PET-MAD relaxed them, and then, with every mass set to 25 u, melted the middle of the stack at 5000 K, held it at 3200 K for 4.5 ps, cooled it to 1400 K in 9 ps and then to 100 K, and relaxed it. r²SCAN at 500 eV (PAW, Γ point, dipole correction) then relaxed it for up to 12 steps, towards 0.12 eV/Å. Atoms tagged 0 stayed where the potentials put them, and those tagged 2 moved as one body. The undoped stacks' and crystalline oxides' values were calculated beforehand in the DFT code, with the same PAW files. A threshold shift is the vacuum step of a blank, which is the same stack with a layer of HfO₂, less this stack's.", "check_against_measurements": "This method missed its check: for six elements, differences between mean shifts were 0.32 V off, where 0.25 was allowed and predicting no change gives 0.44. That supports a large change's direction, and not its size. The other quantities are unchecked. No measured shift was compared for Po. No measured shift was compared for Ra.", "limits": "There is no silicon channel, gate metal or fixed charge, and the layer was put at the interface by hand. The potentials have no explicit long-range electrostatics. PET-MAD's energies favour large dipoles more than r²SCAN's do, so it probably exaggerates differences between layers. The slab's free faces can set its gap. The melt's height is fixed by an assumed volume for each oxide, which the added thickness mostly repeats.", "note": "This is one small glass. Its step scatters from glass to glass by 0.6 to 1.2 V, depending on the layer, so only the mean of many is a prediction. A state's shares are as the DFT code divides it among the atoms, and another division would give other shares.", "zero_of_the_shifts": "The blank only adds HfO₂ to HfO₂, which should shift nothing, yet its vacuum step lies 0.26 ± 0.05 V from that of the stack with no layer, for an unknown cause. So the zero of these shifts is unsure by about that much, and those from the blank were mostly more negative than the measured ones.", "threshold_shift_of_all_cells_V": {"mean": -1.266, "standard_error": 0.074, "cells": 126, "mean_from_the_stack_with_no_layer": -0.997}, "r2SCAN": {"vacuum_step_hafnia_less_silica_eV": 0.431, "slab_gap_eV": 1.866, "highest_filled_state_shares": {"O": 0.95, "Si": 0.0, "Hf": 0.05, "Po": 0.0, "Ra": 0.0}, "lowest_empty_state_shares": {"O": 0.47, "Si": 0.03, "Hf": 0.01, "Po": 0.48, "Ra": 0.0}, "threshold_shift_V": -1.893, "largest_force_left_eV_per_angstrom": 0.081, "dopants": {"Po": {"effective_coordination_number": 3.92, "oxygen_bond_angstrom": 2.087, "share_of_its_oxygens_on_Si": 0.58, "share_of_its_oxygens_on_Hf": 0.46}, "Ra": {"effective_coordination_number": 7.64, "oxygen_bond_angstrom": 2.862, "share_of_its_oxygens_on_Si": 0.0, "share_of_its_oxygens_on_Hf": 1.0}}, "Si_O_Si_bridges": 39, "oxygens_on_one_Si": 19, "O_O_bonds": 0}, "structure_from_the_learned_potentials": {"cell_angstrom": [10.5, 10.5, 30.0], "elements": "O Si O O O O O O O O O O O Si Si Si O O Si Si O O O O Si Si O Si Si O Si O Si O O O O Si O Si Si O O O Si O O O O O Si O O O O O O O Si O Si O Si O O Si Si Si Si O O O Hf O O Hf Hf O O O O O O O O O O O O Hf O O O Hf O Hf O O O O O O Hf O Hf O O Hf Hf Hf O O Hf O O O Hf Hf O O O O Hf O Hf Hf O Hf O Hf O Hf O O Hf Hf O O O Hf O O O Hf Po Po O O Po Ra O Po O O O Po O O O O Ra O O Po O O", "tags": "0110011100010000110011011111000110010011100000101001011000011110001100111112112222211121222111121121222111221121222211221121212211222112221112121111111111111111111111", "positions_angstrom": [[9.02, 7.674, 6.27], [5.625, 5.884, 12.214], [3.855, 1.89, 12.226], [6.569, 7.898, 8.88], [5.704, 0.952, 7.921], [5.398, 5.046, 16.319], [3.579, 3.209, 16.425], [2.378, 1.67, 10.05], [7.184, 9.766, 6.332], [5.627, 4.313, 5.704], [6.888, 3.154, 7.588], [2.515, 8.456, 13.281], [9.786, 10.264, 6.229], [10.114, 6.482, 6.608], [3.222, 9.884, 6.55], [6.782, 3.162, 5.96], [8.564, 4.245, 14.252], [10.193, 2.475, 12.573], [4.653, 4.762, 6.969], [9.652, 3.538, 6.244], [5.728, 6.132, 10.609], [3.451, 7.854, 10.81], [3.261, 10.345, 8.102], [5.639, 2.526, 9.993], [1.15, 9.185, 13.914], [2.068, 7.842, 9.965], [1.691, 9.44, 9.908], [8.474, 5.738, 13.678], [9.175, 4.836, 8.866], [6.327, 1.685, 5.47], [5.993, 0.391, 6.398], [6.954, 10.228, 10.139], [4.864, 0.756, 12.769], [0.166, 2.249, 6.103], [3.303, 5.57, 6.545], [3.344, 5.006, 14.564], [5.41, 5.811, 7.935], [2.508, 6.942, 6.962], [4.621, 9.719, 12.323], [3.803, 8.303, 12.325], [7.687, 8.883, 9.558], [2.224, 7.022, 8.554], [3.272, 8.268, 6.47], [9.987, 6.098, 8.2], [8.67, 9.215, 6.76], [1.891, 0.118, 5.928], [8.439, 8.183, 10.825], [4.352, 3.371, 7.806], [4.624, 0.923, 14.371], [10.084, 5.055, 5.798], [0.534, 0.724, 6.632], [9.92, 4.312, 10.228], [1.067, 7.062, 6.25], [8.795, 0.218, 11.955], [9.415, 6.01, 12.346], [8.748, 9.251, 8.382], [8.274, 3.358, 5.388], [9.363, 3.619, 7.828], [5.638, 2.512, 8.394], [2.294, 4.195, 12.028], [7.473, 0.865, 11.161], [5.048, 4.377, 12.333], [0.405, 6.624, 12.279], [4.597, 10.316, 5.83], [0.81, 0.624, 8.262], [6.348, 6.304, 9.135], [2.111, 4.525, 13.593], [3.776, 4.795, 16.132], [2.168, 0.381, 9.151], [7.698, 5.417, 9.13], [1.047, 6.872, 10.829], [1.172, 5.863, 13.485], [6.901, 7.877, 19.039], [7.144, 8.91, 20.758], [9.951, 9.865, 14.242], [1.907, 0.712, 24.179], [1.691, 3.089, 19.934], [5.572, 6.423, 19.143], [3.656, 7.111, 24.611], [3.656, 9.918, 24.551], [7.155, 9.92, 24.559], [7.158, 1.862, 24.61], [3.657, 4.669, 24.556], [3.58, 8.716, 20.942], [7.079, 2.921, 20.983], [1.982, 8.892, 18.47], [8.897, 4.716, 22.603], [6.428, 1.314, 16.644], [8.905, 7.437, 22.795], [8.906, 0.715, 24.181], [5.405, 9.964, 22.598], [0.722, 2.408, 18.365], [7.827, 3.678, 16.789], [2.119, 7.59, 16.969], [10.098, 10.209, 16.905], [1.907, 5.963, 24.184], [0.344, 8.483, 21.009], [8.871, 6.984, 14.694], [8.896, 9.964, 22.597], [2.523, 0.952, 19.645], [7.154, 4.671, 24.565], [5.406, 4.715, 22.602], [5.408, 0.714, 24.183], [1.05, 8.404, 15.399], [9.841, 5.869, 18.927], [3.896, 8.122, 16.33], [3.656, 1.859, 24.609], [0.157, 3.3, 23.083], [8.128, 0.315, 17.22], [1.226, 0.584, 17.852], [1.904, 4.711, 22.601], [7.689, 9.31, 15.904], [3.658, 8.549, 23.08], [1.907, 2.185, 22.792], [5.407, 7.436, 22.798], [1.904, 9.96, 22.596], [2.943, 1.773, 15.258], [8.769, 2.566, 20.196], [0.154, 9.919, 24.549], [0.157, 7.111, 24.609], [0.04, 6.978, 17.367], [8.872, 7.212, 19.952], [0.157, 8.548, 23.079], [2.867, 5.722, 17.111], [7.157, 3.305, 23.086], [9.165, 9.309, 20.266], [7.158, 7.113, 24.612], [3.657, 3.3, 23.083], [0.092, 2.86, 21.027], [0.01, 1.504, 14.304], [0.158, 1.86, 24.608], [8.905, 5.965, 24.186], [5.409, 2.187, 22.797], [3.492, 3.352, 20.814], [9.454, 8.331, 16.207], [5.408, 5.964, 24.187], [8.907, 2.188, 22.795], [0.155, 4.669, 24.554], [4.754, 7.107, 12.857], [1.922, 9.671, 20.442], [8.525, 8.969, 18.268], [1.906, 7.434, 22.794], [3.305, 0.388, 16.764], [7.156, 8.554, 23.083], [6.566, 4.756, 18.088], [3.841, 3.4, 10.876], [8.176, 2.141, 10.454], [1.107, 1.496, 16.008], [7.121, 2.855, 15.138], [3.44, 6.043, 20.568], [6.411, 1.114, 12.374], [8.559, 8.872, 12.844], [1.641, 0.271, 13.822], [6.998, 6.02, 13.056], [8.716, 4.221, 19.108], [5.081, 9.774, 16.261], [1.591, 3.132, 14.29], [1.084, 5.05, 19.542], [0.11, 0.045, 19.594], [5.853, 9.455, 18.162], [5.248, 0.87, 20.293], [0.153, 8.238, 12.759], [8.731, 1.584, 15.357], [10.239, 2.333, 10.604], [7.785, 6.348, 17.743], [8.133, 0.936, 19.211]]}, "structure_after_r2SCAN": {"cell_angstrom": [10.5, 10.5, 30.0], "elements": "O Si O O O O O O O O O O O Si Si Si O O Si Si O O O O Si Si O Si Si O Si O Si O O O O Si O Si Si O O O Si O O O O O Si O O O O O O O Si O Si O Si O O Si Si Si Si O O O Hf O O Hf Hf O O O O O O O O O O O O Hf O O O Hf O Hf O O O O O O Hf O Hf O O Hf Hf Hf O O Hf O O O Hf Hf O O O O Hf O Hf Hf O Hf O Hf O Hf O O Hf Hf O O O Hf O O O Hf Po Po O O Po Ra O Po O O O Po O O O O Ra O O Po O O", "tags": "0110011100010000110011011111000110010011100000101001011000011110001100111112112222211121222111121121222111221121222211221121212211222112221112121111111111111111111111", "positions_angstrom": [[9.02, 7.674, 6.27], [5.605, 5.864, 12.19], [3.837, 1.822, 12.107], [6.569, 7.898, 8.88], [5.704, 0.952, 7.921], [5.432, 5.082, 16.229], [3.63, 3.253, 16.379], [2.366, 1.709, 9.992], [7.184, 9.766, 6.332], [5.627, 4.313, 5.704], [6.888, 3.154, 7.588], [2.466, 8.455, 13.191], [9.786, 10.264, 6.229], [10.114, 6.482, 6.608], [3.222, 9.884, 6.55], [6.782, 3.162, 5.96], [8.502, 4.293, 14.196], [10.219, 2.499, 12.536], [4.653, 4.762, 6.969], [9.652, 3.538, 6.244], [5.669, 6.082, 10.574], [3.485, 7.905, 10.756], [3.261, 10.345, 8.102], [5.645, 2.545, 9.98], [1.124, 9.2, 13.873], [2.078, 7.857, 9.959], [1.681, 9.451, 9.908], [8.457, 5.769, 13.603], [9.175, 4.836, 8.866], [6.327, 1.685, 5.47], [5.993, 0.391, 6.398], [6.944, 10.244, 10.097], [4.858, 0.75, 12.735], [0.166, 2.249, 6.103], [3.303, 5.57, 6.545], [3.346, 5.051, 14.519], [5.41, 5.811, 7.935], [2.508, 6.942, 6.962], [4.654, 9.684, 12.36], [3.792, 8.294, 12.303], [7.686, 8.884, 9.569], [2.224, 7.022, 8.554], [3.272, 8.268, 6.47], [9.987, 6.098, 8.2], [8.67, 9.215, 6.76], [1.891, 0.118, 5.928], [8.396, 8.2, 10.855], [4.352, 3.371, 7.806], [4.623, 0.997, 14.312], [10.084, 5.055, 5.798], [0.534, 0.724, 6.632], [9.934, 4.304, 10.209], [1.067, 7.062, 6.25], [8.779, 0.214, 11.913], [9.412, 6.003, 12.273], [8.748, 9.251, 8.382], [8.274, 3.358, 5.388], [9.363, 3.619, 7.828], [5.638, 2.512, 8.394], [2.333, 4.25, 11.995], [7.473, 0.869, 11.13], [5.099, 4.33, 12.326], [0.388, 6.639, 12.254], [4.597, 10.316, 5.83], [0.81, 0.624, 8.262], [6.348, 6.304, 9.135], [2.118, 4.555, 13.565], [3.813, 4.846, 16.084], [2.168, 0.381, 9.151], [7.698, 5.417, 9.13], [1.076, 6.883, 10.821], [1.149, 5.872, 13.459], [6.843, 7.852, 18.932], [7.025, 8.886, 20.628], [9.966, 9.922, 14.134], [1.762, 0.671, 24.11], [1.59, 3.071, 19.933], [5.581, 6.349, 19.059], [3.511, 7.07, 24.541], [3.51, 9.877, 24.482], [7.009, 9.879, 24.49], [7.012, 1.82, 24.54], [3.511, 4.627, 24.487], [3.45, 8.696, 20.856], [6.946, 2.926, 20.887], [1.903, 8.907, 18.361], [8.751, 4.674, 22.534], [6.377, 1.292, 16.477], [8.76, 7.395, 22.726], [8.76, 0.673, 24.112], [5.26, 9.922, 22.528], [0.643, 2.424, 18.31], [7.821, 3.602, 16.741], [2.074, 7.586, 16.913], [10.022, 10.241, 16.789], [1.761, 5.922, 24.114], [0.219, 8.468, 20.939], [8.861, 7.051, 14.566], [8.75, 9.922, 22.528], [2.368, 0.927, 19.605], [7.009, 4.63, 24.495], [5.26, 4.674, 22.533], [5.262, 0.672, 24.114], [0.996, 8.402, 15.336], [9.791, 5.844, 18.859], [3.783, 8.167, 16.134], [3.511, 1.818, 24.54], [0.012, 3.258, 23.014], [8.056, 0.323, 17.13], [1.134, 0.601, 17.846], [1.759, 4.669, 22.532], [7.677, 9.316, 15.737], [3.513, 8.507, 23.011], [1.762, 2.143, 22.722], [5.261, 7.395, 22.728], [1.758, 9.918, 22.527], [2.958, 1.801, 15.27], [8.639, 2.554, 20.15], [0.009, 9.877, 24.48], [0.012, 7.07, 24.54], [0.012, 6.958, 17.3], [8.79, 7.208, 19.84], [0.012, 8.507, 23.01], [2.899, 5.748, 17.074], [7.011, 3.263, 23.017], [9.058, 9.279, 20.226], [7.012, 7.071, 24.542], [3.512, 3.258, 23.014], [-0.046, 2.835, 20.963], [0.026, 1.517, 14.294], [0.013, 1.818, 24.539], [8.76, 5.924, 24.117], [5.263, 2.145, 22.728], [3.399, 3.278, 20.744], [9.406, 8.336, 16.212], [5.262, 5.923, 24.118], [8.761, 2.146, 22.726], [0.01, 4.628, 24.485], [4.682, 7.051, 12.818], [1.817, 9.633, 20.402], [8.448, 8.962, 18.134], [1.761, 7.392, 22.724], [3.332, 0.414, 16.718], [7.011, 8.512, 23.014], [6.569, 4.74, 18.024], [3.861, 3.396, 10.879], [8.177, 2.153, 10.43], [1.104, 1.528, 15.973], [7.105, 2.864, 15.09], [3.48, 5.99, 20.585], [6.4, 1.118, 12.331], [8.56, 8.9, 12.873], [1.67, 0.27, 13.808], [6.992, 6.105, 12.97], [8.609, 4.231, 19.072], [5.023, 9.763, 16.165], [1.631, 3.146, 14.234], [0.992, 5.041, 19.497], [-0.036, 0.004, 19.484], [5.795, 9.408, 18.011], [5.16, 0.879, 20.234], [0.11, 8.248, 12.706], [8.695, 1.594, 15.212], [10.211, 2.337, 10.6], [7.776, 6.315, 17.607], [8.01, 0.978, 19.075]]}, "run_times": ["melt and quench of 2 cells with the learned potential PET-MAD, 64 runs (166 atoms): 2,063 to 6,003 s each on 4 vCPUs (AMD EPYC, Intel Xeon).", "r²SCAN relaxation, 128 runs (166 atoms): 557 to 3,109 s each on 16 vCPUs (AMD EPYC, Intel Xeon).", "HSE06 single point, 4 runs (166 atoms): 847 to 1,569 s each on 16 vCPUs (AMD EPYC, Intel Xeon)."]}